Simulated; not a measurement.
{"title": "The resistivity that dilute Ge adds to Ir", "method": "Plane-wave PAW DFT in our DFT code, at 570 eV with a Fermi–Dirac smearing of 0.1 eV. In a small cell of 64 sites, r²SCAN relaxed each defect from one or more shaken starts with no symmetry, and the lowest end was searched for lower electronic and magnetic states in each functional but LAK, which is run without spin, and only where r²SCAN finds no moment. A moment that gains under 0.01 eV is dropped. That form, and up to two within 0.2 eV of it, were then relaxed with their symmetry held in a large cell of 216 sites at the crystal's own lattice, which chose between them. The resistivity is that of a lone defect in the infinite metal, to all orders in the large cell's self-consistent potential (on 4×4×4 k-points), and is averaged over its equivalent sites and orientations. One at.% is one defect for each 100 of the crystal's atoms. PBEsol, RPBE and LAK take the same structure, scaled to their own volume of the crystal. It's the cold, dilute limit, with no phonons, clusters or Kondo effect, and with no spin–orbit coupling unless that is named.", "our tests": "In our r²SCAN tests on about ten symmetric defects in six good metals, a denser mesh or a smearing of 0.04 eV changed the resistivity by at most 2%, and a cell of half the size by at most 4% (or 5% for one very weak scatterer). On 28 impurities' places, about twice as many fresh starts of the same kinds found nothing lower by more than about 0.01 eV, but other kinds of start often did. The functionals' spread is no bound on the error. Where H, B, C, N, O, F, P, S, Cl or Ar stands for a host atom, it was also searched from farther off that site. That found a lower form or pair at about one site in five, as their records say. Other guests had that search only in a few roomy hosts. About 600 of the searched sites also had a wider search in VASP, which led to a still lower form or pair at about 4% of them, so some of the rest probably have one too.", "lab check": "This method passed its lab check on elemental metals. The main method differed from the measured residual resistivities of 67 solutes and vacancies, in 12 elemental metals, by 30% on average, where our limit for passing is 35%. The 6 vacancies were off by a factor of 1.6 on average (5 too high), and the 12 solutes in cobalt by a factor of 1.6 on average (11 too low). The worst was a magnetic solute, too low by a factor of 4.9 in r²SCAN, but within a quarter in three other functionals. The main method differed from 6 less certain values, among them Ru's only two, by a factor of 2.3 on average. We found no measurement for Rh, Ir or a compound.", "host": {"formula": "Ir", "structure": "fcc", "space group": "Fm-3m (225)", "a, b and c in r²SCAN, Å": [3.846, 3.846, 3.846]}, "defects": [{"defect": "Ge on the Ir site", "the added resistivity in the dilute limit, in µΩ·cm per at.%, as a mean over directions": {"r²SCAN": 4.07, "PBEsol": 4.04, "RPBE": 4.08, "LAK": 4.16}, "the methods' range, as % of their mean": 3, "that resistivity from the small cell, in r²SCAN": {"relaxed": 4.1, "with the host's atoms left on their sites": 4.07, "relaxed, with spin–orbit coupling": 4.68}, "the relaxed defect, in r²SCAN": {"nearest atoms' distances from it, Å (and those of their sites in the perfect crystal)": ["12 Ir at 2.72 (2.72)"], "largest move of a host atom, Å": 0.01, "swelling of the crystal at a fixed number of sites, Å³, from the stress": 0.3, "Bader charge, e": 0.73}, "search": {"starts": 1}}], "series": ["The resistivity of Ge in place of an atom in conductors for wiring", "The resistivity of foreign atoms on the Ir site of Ir"], "structures, in r²SCAN": {"crystal": {"primitive vectors, Å": [[0.0, 1.9228, 1.9228], [1.9228, 0.0, 1.9228], [1.9228, 1.9228, 0.0]], "atoms, Å": ["Ir 0 0 0"], "supercell, in primitive vectors": [[6, 0, 0], [0, 6, 0], [0, 0, 6]]}, "Ge on the Ir site": {"place in the crystal, Å": [0.0, 0.0, 0.0], "nearest atoms, from there": ["Ge 0 0 0", "Ir 1.924 1.924 0", "Ir -1.924 -1.924 0", "Ir 1.924 0 1.924", "Ir 0 -1.924 1.924", "Ir -1.924 0 -1.924", "Ir 0 1.924 -1.924", "Ir 0 1.924 1.924", "Ir -1.924 0 1.924", "Ir -1.924 1.924 0", "Ir 0 -1.924 -1.924", "Ir 1.924 0 -1.924", "Ir 1.924 -1.924 0", "Ir 0 0 3.839", "Ir 0 3.839 0", "Ir -3.839 0 0", "Ir 3.839 0 0", "Ir 0 -3.839 0", "Ir 0 0 -3.839"]}}, "run_times": ["r²SCAN relaxation of the perfect crystal in our DFT code (1 atoms): 4 s on 8 vCPUs (AMD EPYC).", "r²SCAN relaxations from several starts, without symmetry, in our DFT code (64 atoms): 863 s on 16 vCPUs (AMD EPYC).", "r²SCAN search for lower electronic states in our DFT code (64 atoms): 506 s on 16 vCPUs (AMD EPYC).", "PBEsol stresses of the perfect crystal, for its volume, in our DFT code (1 atoms): 7 s on 8 vCPUs (AMD EPYC).", "PBEsol search for lower electronic states in our DFT code (64 atoms): 276 s on 16 vCPUs (AMD EPYC).", "RPBE stresses of the perfect crystal, for its volume, in our DFT code (1 atoms): 7 s on 8 vCPUs (AMD EPYC).", "RPBE search for lower electronic states in our DFT code (64 atoms): 135 s on 16 vCPUs (AMD EPYC).", "r²SCAN relaxation in our DFT code (216 atoms): 171 s on 16 vCPUs (AMD EPYC).", "r²SCAN residual resistivity in our DFT code, 3 runs (64 to 216 atoms): 56 to 540 s each on 16 vCPUs (AMD EPYC).", "PBEsol residual resistivity in our DFT code (216 atoms): 252 s on 16 vCPUs (AMD EPYC).", "RPBE residual resistivity in our DFT code (216 atoms): 355 s on 16 vCPUs (AMD EPYC).", "LAK stresses of the perfect crystal, for its volume, in our DFT code (1 atoms): 8 s on 8 vCPUs (AMD EPYC).", "LAK residual resistivity in our DFT code (216 atoms): 340 s on 16 vCPUs (AMD EPYC).", "r²SCAN+SOC residual resistivity in our DFT code (64 atoms): 357 s on 16 vCPUs (AMD EPYC).", "r²SCAN single point on the perfect supercell in our DFT code, 2 runs (64 to 216 atoms): 8 to 52 s each on 16 vCPUs (AMD EPYC).", "PBEsol single point on the perfect supercell in our DFT code (216 atoms): 41 s on 16 vCPUs (AMD EPYC).", "RPBE single point on the perfect supercell in our DFT code (216 atoms): 55 s on 16 vCPUs (AMD EPYC).", "r²SCAN stresses of the perfect crystal, for its volume, in our DFT code (1 atoms): 6 s on 8 vCPUs (AMD EPYC)."]}